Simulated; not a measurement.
{"subject": "Diffusion of one Mn adatom on Si(111), with one CH₃ on each top Si atom", "series": ["Adatoms on Si(111), with one CH₃ on each top Si atom, in which the adatom changes"], "substrate": "The cell has C₉H₃₆Si₅₄ and one adatom, in 11.53 × 11.53 Å at 120°, and is 26.4 Å high. The slab was cut from the bulk crystal, with 3 bilayers and an H-capped back. The lowest bilayer and its H are held. Its lattice constants are r²SCAN+rVV10's. The clean slab was relaxed in each semilocal method, also from one random shake, which found nothing lower by over 0.02 eV.", "method": {"r²SCAN+rVV10": "Plane-wave PAW in the DFT code, with a cutoff of 510 eV (the middle of a smooth one), 2 × 2 k-points centred on Γ, Gaussian smearing of 0.01 eV extrapolated to zero, and a dipole correction. Spin is collinear, with a free moment. Each site and saddle is converged to 0.03 eV/Å on DFT's own forces, and each saddle's DFT curvature along its path is negative or nearly zero, unless a doubt says otherwise. Forces had an SCF tolerance of 1e-6 eV an atom, which is looser than the default. Each energy had the default, and the program's search for lower electronic states.", "rev-vdW-DF2": "Converged in the same way in the same cell, with a cutoff of 510 eV. Its points began at r²SCAN+rVV10's, and it had no search of its own for other sites or paths.", "PBEsol": "Converged in the same way in the same cell, with a cutoff of 510 eV. Its points began at r²SCAN+rVV10's, and it had no search of its own for other sites or paths.", "HSE06+D3(BJ)": "Single points on r²SCAN+rVV10's structures, at 510 eV, with the search for lower electronic states. D3 has its published weights, under which its coefficients can jump along a path, so the barriers are HSE06's without it. Only each route's highest saddle was repeated.", "search": "The learned potential PET-OMat-S v1.0.0, corrected to this case's 415 r²SCAN+rVV10 points, proposed the structures. From 8 unlike places it found 57 sites and traced 60 paths between sites. Exchange with the surface's atoms isn't covered. Those counts may include copies that differ only by a turn of a methyl group. Every energy here is DFT's, but which sites a saddle joins, and the stability of each point in other directions, rest on that corrected potential. Two uncorrected potentials also relaxed starts on and between the surface's caps. DFT tried 3 proposals of theirs, which gave a site under the lowest until then. Routes that stop at a minimum beneath the surface weren't sought.", "left_out": "The energies have no zero-point or thermal part, and no spin–orbit coupling. The cell is neutral, and the surface has no defects but those named."}, "known_errors": ["Against 87 measured barriers on flat faces, mostly of metals, r²SCAN+rVV10's median error is 26% (0.08 eV), more often too high than too low, which misses our mark of 20%. Between cases that share an adatom or a substrate and differ by over 0.1 eV, it has the right order in 169 of 186 pairs, with a mean error of 47% of the mean difference. The measurements have errors too, and those of different laboratories sometimes differ severalfold. Only 9 of them aren't on metals (Ge(001), Si(001), TiO2(110), graphene), and there the median error is 31% (0.09 eV), or 26% in PBEsol.", "Against 26 measured adsorption energies of metal atoms, nearly all on metals, r²SCAN+rVV10's median error is 26% (0.53 eV; always guessing the measured median gives 15%), and it binds too strongly in 21. That misses our mark of 10%.", "A harder search from other starts, begun on another potential, was made for 19 random cases of this sort (4 slower ones, on the less symmetric faces above all, had not ended, and may do worse). It changed 1 of 18 barriers by over 0.03 eV (+0.12 eV), and 3 more had a value in only one of the searches. Rearranged structures are only met by chance, and it met one over 0.1 eV below the usual search's lowest in 4 of those cases. In one its lowest site was 0.1 eV (3%) lower.", "Thicker or wider slabs of this sort weren't tried with an adatom."], "meanings": "An adsorption energy is from the clean slab and the free atom, and is negative where the atom binds. A barrier for hopping is the highest saddle on the lowest route that was found from the adatom's lowest site to a copy of it, less that site's energy. A structure counts as rearranged, and not as a site, if an atom of the slab has left its place, or if the adatom lies over 2 Å below where it would touch the slab from above (by covalent radii). The capping C isn't counted in that height, so a site may lie between the caps or under them. At a site no such C has come off the slab. Hydrogen isn't counted in that height, and at a site the hydrogens may have turned, and one may have left its atom, by up to 4.2 Å.", "doubts": ["Some of these results are doubtful; see the notes after them."], "energies_eV": {"adsorption energy": {"r²SCAN+rVV10": -1.039, "rev-vdW-DF2": -1.357, "PBEsol": -2.228, "HSE06+D3(BJ)": 0.016}, "adsorption energy in a structure with a surface bond to H opened": {"r²SCAN+rVV10": -0.621, "rev-vdW-DF2": -0.387, "PBEsol": -0.71}, "adsorption energy in the rearranged structure": {"r²SCAN+rVV10": -1.7}}, "not_found": ["r²SCAN+rVV10 has no barrier for hopping in the easiest direction, as its search ended with no route whose site and highest saddle it had both matched to converged ones."], "agreement_between_methods": ["The adsorption energy spans 2.244 eV among these 4 methods, or 193% of their mean size.", "The adsorption energy in a structure with a surface bond to H opened spans 0.323 eV among these 3 methods, or 56% of their mean size."], "sites_and_saddles_in_r²SCAN+rVV10": {"lowest site": {"nearest_neighbours_A": "1 Si at 2.33, 2 Si at 2.34, 3 Si at 2.36", "height_over_the_clean_slab's_outermost_atom_A": -2.79, "most_displaced_atom_of_the_slab_but_any_H_that_keeps_its_bond": "C, by 0.16 Å", "adatom's_Hirshfeld_moment_muB": 2.55, "cell's_moment_muB": 3.0, "highest_filled_and_lowest_empty_level_at_the_sampled_k_points_from_the_vacuum_eV": {"r²SCAN+rVV10": [-3.24, -2.81], "HSE06+D3(BJ)": [-3.37, -2.59]}, "atoms_around_the_adatom_A": "Mn 0.00 0.00 0.00; Si 2.00 -1.16 -0.30; Si -2.01 -1.16 -0.30; Si 0.00 2.32 -0.30; Si -0.01 -2.28 0.60; Si 1.98 1.14 0.60; Si -1.98 1.15 0.58; H -1.01 1.14 2.90; H 1.50 0.31 2.91; H -0.49 -1.45 2.91; Si -0.01 0.01 -3.41; C -2.03 1.16 2.49; C 0.00 -2.34 2.51; C 2.02 1.18 2.51; Si 1.93 -1.11 -2.65; Si -1.95 -1.12 -2.65; Si -0.01 2.25 -2.65; H -2.55 0.28 2.86; H 1.02 -2.35 2.88; H 1.52 2.07 2.88"}, "rearranged structure": {"energy_over_the_lowest_site_eV": -0.661, "place": "beneath the surface", "nearest_neighbours_A": "3 Si at 2.41, 1 Si at 2.42, 1 Si at 2.55, 1 Si at 2.73, 2 Si at 2.74, 1 Si at 2.76, 1 Si at 2.84", "height_over_the_clean_slab's_outermost_atom_A": -3.82, "most_displaced_atom_of_the_slab_but_any_H_that_keeps_its_bond": "Si, by 0.13 Å", "adatom's_Hirshfeld_moment_muB": 2.75, "cell's_moment_muB": 3.0, "highest_filled_and_lowest_empty_level_at_the_sampled_k_points_from_the_vacuum_eV": {"r²SCAN+rVV10": [-3.14, -2.87]}, "atoms_around_the_adatom_A": "Mn 0.00 0.00 0.00; Si 0.01 0.07 -2.41; Si 0.01 2.30 0.72; Si 2.05 -1.05 0.72; Si -2.05 -1.06 0.73; Si 0.00 -2.09 1.46; Si -1.95 1.16 1.51; Si -1.95 -1.05 -1.62; Si 1.97 1.16 1.52; Si 1.97 -1.05 -1.62; Si 0.01 2.32 -1.64; C 0.00 -2.09 3.37; H -0.44 -1.18 3.77; H 1.34 0.33 3.80; H -0.87 1.13 3.79; C -1.90 1.18 3.42; C 1.91 1.17 3.42"}, "structure with a surface bond to H opened": {"found": "Apart from the search, by a relaxation that began with the atom inside such a bond. Here one C–H bond has gone from 1.09 to 3.62 Å, with that H 1.67 Å from the adatom. Any other method relaxed this structure.", "nearest_neighbours_A": "1 H at 1.67, 1 C at 2.07", "height_over_the_clean_slab's_outermost_atom_A": 0.95, "most_displaced_atom_of_the_slab_but_any_H_that_keeps_its_bond": "H, by 2.81 Å, with its neighbours 1 Mn at 1.67 Å", "adatom's_Hirshfeld_moment_muB": 4.73, "atoms_around_the_adatom_A": "Mn 0.00 0.00 0.00; H -0.61 0.26 1.53; C 1.59 -0.34 -1.28; H -1.67 -1.18 -1.05; H -2.01 0.61 -0.99; H 0.35 2.22 -1.02; H 2.28 0.47 -0.98; H 2.07 -1.27 -0.96; C -2.33 -0.36 -1.39; H 0.01 -2.69 -0.98; H -1.36 2.72 -0.93; C -0.38 2.97 -1.35; H -3.31 -0.55 -0.95; Si 1.51 -0.34 -3.16; H 2.46 2.86 -0.92; C -0.41 -3.64 -1.34; H -0.07 3.92 -0.93; Si -2.35 -0.34 -3.30; H -1.42 -3.73 -0.93; Si -0.40 0.76 -4.03"}}, "clean_surface": {"band_edges_on_a_Γ_centred_3x3_mesh_from_the_vacuum_eV": {"r²SCAN+rVV10": [-3.96, -2.72], "HSE06+D3(BJ)": [-4.23, -2.56]}, "the_same_at_the_k_points_of_the_adatom's_runs,_which_can_miss_the_edges": {"r²SCAN+rVV10": [-3.96, -2.73], "HSE06+D3(BJ)": [-4.23, -2.56]}}, "free_atom": {"moment_muB": {"r²SCAN+rVV10": 5.0, "rev-vdW-DF2": 5.0, "PBEsol": 5.0, "HSE06+D3(BJ)": 5.0}}, "notes_on_the_results": {"doubts": ["The search's lowest site opens no bond of the surface's caps. A separate start, with the atom inside one of the surface's bonds to H, ended with one C–H bond open, 0.42 eV higher in r²SCAN+rVV10. That is only a local minimum, and other such structures, which can be far lower, weren't sought.", "The search met a structure in which the atom has gone beneath the surface, or displaced or reacted with its atoms, and which is 0.66 eV lower in r²SCAN+rVV10. So any barriers are those of a metastable adatom, and the barrier to that structure, which wasn't calculated, may be lower.", "At the lowest site the atom lies within the top layers, with six or more of their atoms around it, so it is no ordinary adatom."]}, "run_times": ["r²SCAN+rVV10 relaxation of a clean slab (99 atoms): 86 s on 16 vCPUs (AMD EPYC).", "search for sites and paths on the learned potential PET-OMat-S v1.0.0 (100 atoms): 4,440 s on 8 vCPUs (Intel Xeon).", "r²SCAN+rVV10 single points that steer the search in the DFT code, 47 runs (100 atoms): 57 to 370 s each on 16 vCPUs (AMD EPYC, AMD EPYC 9755, Intel Xeon, Intel Xeon 6975P-C).", "search for sites and paths on the learned potential PET-OMat-S v1.0.0, corrected to the DFT points so far, 10 runs (100 atoms): 5,766 to 13,034 s each on 16 vCPUs (AMD EPYC, Intel Xeon).", "r²SCAN+rVV10 points that settle a minimum, and its search for lower states, in the DFT code, 4 runs (100 atoms): 179 to 616 s each on 16 vCPUs (AMD EPYC, Intel Xeon).", "r²SCAN+rVV10 points that settle a saddle, and its search for lower states, in the DFT code, 7 runs (100 atoms): 227 to 490 s each on 16 vCPUs (AMD EPYC, Intel Xeon).", "search for sites between the caps, on the learned potential PET-OMat-S v1.0.0 (100 atoms): 122 s on 16 vCPUs (AMD EPYC).", "search for sites between the caps, on the learned potential PET-MAD-S v1.6.0 (100 atoms): 130 s on 16 vCPUs (AMD EPYC).", "search for sites and paths on the learned potential PET-OMat-S v1.0.0, corrected to the DFT points so far (100 atoms): 9,675 s on 32 vCPUs (AMD EPYC).", "r²SCAN+rVV10 single points that steer the search in the DFT code, 53 runs (100 atoms): 12 to 33 s each on one H100.", "r²SCAN+rVV10 points that settle a minimum, and its search for lower states, in the DFT code, 15 runs (100 atoms): 35 to 95 s each on one H100.", "r²SCAN+rVV10 points that settle a saddle, and its search for lower states, in the DFT code, 11 runs (100 atoms): 39 to 109 s each on one H100.", "r²SCAN+rVV10 single point of a clean slab, with the search for lower states, in the DFT code (99 atoms): 66 s on 16 vCPUs (AMD EPYC).", "r²SCAN+rVV10 states of a free atom in the DFT code (1 atoms): 39 s on 8 vCPUs (AMD EPYC).", "r²SCAN+rVV10 single point of a clean slab, for its band edges, in the DFT code (99 atoms): 8 s on one H200.", "rev-vdW-DF2 relaxation of a clean slab, 2 runs (99 atoms): 27 to 141 s each on 16 vCPUs (AMD EPYC).", "rev-vdW-DF2 points that settle a minimum, and its search for lower states, in the DFT code, 2 runs (100 atoms): 32 to 61 s each on one H100.", "PBEsol relaxation of a clean slab, 2 runs (99 atoms): 20 to 105 s each on 16 vCPUs (AMD EPYC, Intel Xeon).", "PBEsol points that settle a minimum, and its search for lower states, in the DFT code, 2 runs (100 atoms): 24 to 34 s each on one H100.", "rev-vdW-DF2 single point of a clean slab, with the search for lower states, in the DFT code (99 atoms): 82 s on 16 vCPUs (AMD EPYC).", "rev-vdW-DF2 states of a free atom in the DFT code (1 atoms): 78 s on 8 vCPUs (Intel Xeon).", "PBEsol single point of a clean slab, with the search for lower states, in the DFT code (99 atoms): 137 s on 16 vCPUs (Intel Xeon).", "PBEsol states of a free atom in the DFT code (1 atoms): 24 s on 8 vCPUs (Intel Xeon).", "HSE06+D3(BJ) single point of a clean slab, with the search for lower states, in the DFT code (99 atoms): 576 s on 32 vCPUs (AMD EPYC 9755).", "HSE06+D3(BJ) states of a free atom in the DFT code (1 atoms): 58 s on 8 vCPUs (Intel Xeon).", "HSE06+D3(BJ) single point of a clean slab, for its band edges, in the DFT code (99 atoms): 78 s on 32 vCPUs (AMD EPYC 9755).", "HSE06+D3(BJ) single points, with the search for lower states, in the DFT code (100 atoms): 42 s on one H100."]}